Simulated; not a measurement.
{"material": "Ti₃Ga on InGaP₂(001)", "family": "metallic compounds on III–V and II–VI semiconductors", "design": {"semiconductor": "InGaP2", "face": "(001)", "contact": "Ti3Ga"}, "name": "Ti₃Ga on InGaP₂(001)", "semiconductor": "InGaP2", "semiconductor_face": "(001)", "contact": "Ti3Ga", "contact_structure": "relaxed from COD 1523233", "contact_space_group": "P6_3/mmc", "spin": "none, so any magnetic order is left out", "terminating_element": null, "segregated_element": null, "method": "Periodic cells of alternating semiconductor and contact, each with two interfaces and its own orientation of the contact, which takes the strain. The learned potential PET-MAD chose each cell's endings and arrangement. Our DFT code then relaxed all but the semiconductor's middle in r²SCAN (PAW, 480 eV). A barrier joins r²SCAN's Fermi level to the bulk's HSE06 band edges through the electrostatic potential in that middle, with spin–orbit coupling in the valence edge. It and the interface energy are means of the cell's two interfaces. The interface energy is against the bulk semiconductor and the strained contact, whose strain energy is the learned potential's, at the chemical potentials given, and against the pure element for any added atoms. A relaxation has settled once its forces are under 0.12 eV/Å and the next step promises under 0.03 eV, or once they are under 0.35 eV/Å and two steps have gained under 0.03 eV.", "check_against_measurements": {"summary": "This method failed its comparison with measurements on such contacts. Against 47 published barriers of cleanly laid contacts on III–V crystals, nearly all pure metals and two on an antimony-covered face, it was 0.30 eV off (root mean square), and 0.19 eV too low on average. The difference between two contacts on one crystal was 0.22 eV off, which is worse than the 0.17 eV of predicting none, though the difference between two semiconductors under one metal did beat that. These compounds, the ordered alloys and interface energies are unchecked. So these values are this method's, and aren't known to be a real contact's.", "properties": {}}, "notes": ["every interface is clean and at 0 K; the search lets the outer 3 to 4 Å of each crystal mix, which for a reactive metal can take up most or all of the contact, as that may be only 11 Å thick", "the search is short and can miss the lowest arrangement, and the barriers have no image lowering or band bending", "the k-mesh is shifted to leave out the zone's centre, so states at a band's very edge aren't sampled; a negative barrier means that the Fermi level lies in the band, and its size is rough", "VASP supplied the band edges' small steps from the k-mesh to the true extrema, and the spin–orbit shift", "InGaP₂ is an ordered crystal, which stands for the alloy with equal parts"], "caution": "Some of these results are doubtful; see the notes after them.", "electron_barrier_eV": 0.51, "hole_barrier_eV": 1.22, "hse06_band_gap_eV": 1.73, "interface_energy_J_per_m2": -0.28, "values_are": "means over the cells", "cells_without_a_result": 0, "barrier_standard_error_eV": 0.1, "barrier_standard_error_is": "from the 0.14 eV by which such a contact's cells usually scatter", "chemical_potentials_against_the_elements_eV": {"In": -0.49, "Ga": -0.72, "P": -0.24, "Ti": -0.24}, "cells": [{"contact_face": "(10-11)", "contact_strains_percent": [-0.4, -2.2], "area_angstrom2": 112.1, "formula": "Ga52In28P72Ti61", "electron_barrier_eV": 0.57, "hole_barrier_eV": 1.17, "interface_energy_J_per_m2": -0.28, "depth_of_the_deepest_atom_whose_bonding_differs_from_the_bulks_angstrom": 4.1, "k_mesh": [6, 2, 1], "largest_force_eV_per_angstrom": 0.056, "relaxation_settled": true, "thickest_mixed_layer_angstrom": 2.5, "contact_atoms": 79, "contact_atoms_over_3.6_angstrom_from_the_semiconductors": 34, "structure_from_the_learned_potential": {"lattice_angstrom": [[4.002, 4.002, 0.0], [-16.008, 12.006, 0.0], [-3.058, 1.057, 37.764]], "species": ["Ti", "Ti", "Ti", "Ti", "Ti", "Ti", "Ga", "Ga", "Ga", "Ga", "Ga", "Ti", "Ti", "Ga", "Ti", "P", "P", "Ti", "P", "Ti", "Ti", "Ti", "P", "Ti", "P", "P", "P", "P", "Ga", "Ti", "Ga", "Ti", "Ga", "Ga", "Ga", "Ga", "Ga", "P", "P", "P", "P", "P", "P", "P", "In", "In", "In", "In", "In", "In", "In", "P", "P", "P", "P", "P", "P", "P", "Ga", "Ga", "Ga", "Ga", "Ga", "Ga", "Ga", "P", "P", "P", "P", "P", "P", "P", "In", "In", "In", "In", "In", "In", "In", "P", "P", "P", "P", "P", "P", "P", "Ga", "Ga", "Ga", "Ga", "Ga", "Ga", "Ga", "P", "P", "P", "P", "P", "P", "P", "In", "In", "In", "In", "In", "In", "In", "P", "P", "P", "P", "P", "P", "P", "Ga", "Ga", "Ga", "Ga", "Ga", "Ga", "Ga", "P", "P", "P", "P", "P", "P", "P", "In", "In", "In", "In", "In", "In", "In", "P", "P", "P", "P", "P", "P", "P", "Ga", "Ga", "Ga", "Ga", "Ga", "Ti", "Ti", "P", "P", "Ga", "Ti", "P", "Ti", "P", "P", "P", "P", "Ti", "Ti", "Ti", "Ti", "Ti", "Ti", "P", "Ti", "Ti", "Ti", "Ti", "Ti", "Ti", "Ga", "Ti", "Ga", "Ti", "Ga", "Ga", "Ga", "Ga", "Ti", "Ti", "Ti", "Ti", "Ti", "Ti", "Ti", "Ti", "Ti", "Ti", "Ti", "Ti", "Ti", "Ti", "Ti", "Ti", "Ti", "Ti", "Ga", "Ga", "Ga", "Ga", "Ga", "Ga", "Ti", "Ti", "Ti", "Ti", "Ti", "Ti", "Ti", "Ti", "Ti"], "cartesian_positions_angstrom": [[-12.667, 15.069, -16.312], [-10.084, 8.512, -16.374], [-8.025, 10.467, -16.358], [-3.401, 5.681, -16.095], [-14.662, 13.08, -16.202], [-1.352, 7.689, -16.027], [-1.09, 1.43, -15.19], [-10.438, 10.887, -15.35], [-3.927, 8.091, -15.241], [-1.246, 5.44, -14.697], [-7.976, 8.182, -14.769], [-6.208, 6.136, -14.717], [-8.701, 13.219, -14.532], [-10.59, 14.977, -14.508], [0.488, 3.644, -14.213], [-7.176, 11.545, -14.377], [2.399, 2.293, -14.245], [-5.692, 9.79, -14.228], [-4.351, 4.869, -13.973], [-12.12, 12.434, -14.05], [-2.859, 2.996, -14.003], [-2.052, 7.515, -12.989], [-0.88, 2.088, -12.766], [-9.986, 8.74, -12.71], [-7.666, 9.357, -12.716], [-0.319, 5.696, -12.582], [-3.752, 9.581, -12.699], [-11.736, 10.369, -12.594], [-9.409, 11.479, -12.64], [-14.748, 13.034, -12.599], [-12.646, 15.246, -12.049], [-10.036, 14.239, -11.897], [-3.922, 5.03, -11.489], [-12.162, 12.493, -11.342], [-0.218, 3.842, -11.17], [-7.772, 7.484, -11.233], [-4.007, 7.644, -11.187], [-9.955, 7.969, -10.296], [-10.058, 12.168, -10.254], [1.885, 3.86, -10.156], [-1.839, 7.986, -10.2], [-14.2, 12.103, -10.185], [-2.24, 3.988, -10.075], [-5.912, 7.946, -9.921], [-9.96, 10.024, -8.751], [-2.073, 1.919, -8.621], [-1.928, 5.989, -8.567], [-6.02, 10.08, -8.575], [-9.986, 14.063, -8.545], [-5.971, 5.897, -8.477], [1.954, 2.009, -8.469], [-11.939, 10.032, -7.089], [-8.021, 6.002, -7.018], [-8.04, 10.032, -7.062], [0.015, 5.984, -6.988], [-3.944, 5.998, -7.001], [-11.998, 14.009, -7.02], [-0.079, 1.985, -7.021], [-12.006, 12.006, -5.714], [-8.004, 8.004, -5.714], [-8.004, 12.006, -5.714], [-4.002, 4.002, -5.714], [-4.002, 8.004, -5.714], [0.0, 0.0, -5.714], [0.0, 4.002, -5.714], [-14.007, 12.006, -4.406], [-10.005, 8.004, -4.406], [-10.005, 12.006, -4.406], [-2.001, 8.004, -4.406], [-6.003, 8.004, -4.406], [2.001, 4.002, -4.406], [-2.001, 4.002, -4.406], [-10.005, 14.007, -2.857], [-6.003, 10.005, -2.857], [-10.005, 10.005, -2.857], [-2.001, 6.003, -2.857], [-6.003, 6.003, -2.857], [2.001, 2.001, -2.857], [-2.001, 2.001, -2.857], [-12.006, 10.005, -1.308], [-8.004, 6.003, -1.308], [-8.004, 10.005, -1.308], [0.0, 6.003, -1.308], [-4.002, 6.003, -1.308], [-12.006, 14.007, -1.308], [0.0, 2.001, -1.308], [-12.006, 12.006, 0.0], [-8.004, 8.004, 0.0], [-8.004, 12.006, 0.0], [-4.002, 4.002, 0.0], [-4.002, 8.004, 0.0], [0.0, 0.0, 0.0], [0.0, 4.002, 0.0], [-14.007, 12.006, 1.308], [-10.005, 8.004, 1.308], [-10.005, 12.006, 1.308], [-2.001, 8.004, 1.308], [-6.003, 8.004, 1.308], [2.001, 4.002, 1.308], [-2.001, 4.002, 1.308], [-10.005, 14.007, 2.857], [-6.003, 10.005, 2.857], [-10.005, 10.005, 2.857], [-2.001, 6.003, 2.857], [-6.003, 6.003, 2.857], [2.001, 2.001, 2.857], [-2.001, 2.001, 2.857], [-12.006, 10.005, 4.406], [-8.004, 6.003, 4.406], [-8.004, 10.005, 4.406], [0.0, 6.003, 4.406], [-4.002, 6.003, 4.406], [-12.006, 14.007, 4.406], [0.0, 2.001, 4.406], [-12.006, 12.006, 5.714], [-8.004, 8.004, 5.714], [-8.004, 12.006, 5.714], [-4.002, 4.002, 5.714], [-4.002, 8.004, 5.714], [0.0, 0.0, 5.714], [0.0, 4.002, 5.714], [-14.026, 12.013, 7.068], [-10.009, 8.077, 6.951], [-10.011, 12.049, 7.027], [-1.989, 8.001, 7.005], [-5.987, 7.977, 6.994], [1.972, 3.926, 7.137], [-1.988, 4.004, 7.032], [-5.921, 10.064, 8.392], [-10.017, 10.036, 8.532], [-5.881, 5.986, 8.556], [-1.934, 6.058, 8.606], [-10.106, 14.021, 8.623], [-2.024, 2.013, 8.616], [1.921, 1.896, 8.783], [-7.911, 9.995, 9.933], [-7.974, 5.988, 9.95], [-12.024, 9.951, 10.096], [-4.032, 6.131, 10.3], [-0.174, 1.453, 10.336], [-12.002, 13.674, 10.342], [0.052, 6.392, 10.368], [-2.316, 4.273, 10.737], [-7.44, 8.03, 11.19], [-7.811, 11.927, 11.222], [3.06, 3.568, 11.554], [-11.902, 11.589, 11.728], [-4.834, 4.283, 11.767], [-5.124, 9.775, 12.078], [-9.697, 8.153, 12.332], [-0.012, 2.557, 12.286], [-4.988, 7.088, 12.399], [-0.269, 4.973, 12.396], [-2.863, 9.059, 12.982], [-11.39, 13.944, 12.884], [-9.41, 11.949, 12.994], [-2.62, 4.83, 13.042], [-13.786, 11.888, 13.351], [-6.921, 9.156, 13.696], [1.888, 2.567, 13.904], [-0.166, 0.622, 13.968], [-7.171, 11.538, 14.165], [-9.282, 9.666, 14.228], [-2.421, 6.967, 14.301], [-4.633, 5.204, 14.344], [1.249, 5.097, 14.289], [-1.254, 3.27, 14.52], [-11.385, 11.753, 14.534], [-6.958, 6.866, 14.764], [-4.739, 8.674, 14.71], [-9.281, 13.721, 14.685], [-0.171, 6.636, 15.76], [-11.877, 14.301, 15.711], [-13.846, 12.292, 15.813], [-9.208, 7.476, 16.065], [-7.162, 9.422, 16.133], [-2.515, 4.947, 16.108], [0.293, 2.138, 16.379], [-9.07, 11.446, 16.396], [-2.393, 8.707, 16.488], [2.202, 4.251, 16.342], [-11.068, 9.438, 16.435], [-4.464, 6.769, 16.583], [-2.199, 2.673, 17.586], [-11.583, 12.046, 17.461], [-4.845, 9.278, 17.706], [-0.252, 4.59, 17.629], [-9.646, 13.958, 17.5], [-6.961, 7.203, 17.727], [-13.488, 14.004, 18.049], [-6.828, 11.261, 18.228], [-4.163, 4.573, 18.193], [-15.581, 11.907, 18.044], [-8.912, 9.187, 18.231], [-2.204, 6.529, 18.21], [0.002, 2.407, 19.229], [-9.428, 11.786, 19.163], [-6.693, 5.026, 19.357], [2.009, 4.425, 19.284], [-11.4, 9.769, 19.243], [-4.682, 7.02, 19.449], [-1.94, 4.306, 19.874], [-11.306, 13.721, 19.748], [-8.658, 6.94, 20.009], [0.087, 6.316, 19.827], [-13.293, 11.736, 19.655], [-6.604, 8.948, 19.882], [-4.44, 4.733, 21.137], [-13.741, 14.206, 21.026], [-7.286, 11.448, 21.013], [-2.403, 6.705, 21.157], [-15.762, 12.18, 21.024], [-9.223, 9.392, 21.07]]}, "structure_relaxed_in_r2scan": {"lattice_angstrom": [[4.002, 4.002, 0.0], [-16.008, 12.006, 0.0], [-3.03, 1.063, 37.701]], "species": ["Ti", "Ti", "Ti", "Ti", "Ti", "Ti", "Ga", "Ga", "Ga", "Ga", "Ga", "Ti", "Ti", "Ga", "Ti", "P", "P", "Ti", "P", "Ti", "Ti", "Ti", "P", "Ti", "P", "P", "P", "P", "Ga", "Ti", "Ga", "Ti", "Ga", "Ga", "Ga", "Ga", "Ga", "P", "P", "P", "P", "P", "P", "P", "In", "In", "In", "In", "In", "In", "In", "P", "P", "P", "P", "P", "P", "P", "Ga", "Ga", "Ga", "Ga", "Ga", "Ga", "Ga", "P", "P", "P", "P", "P", "P", "P", "In", "In", "In", "In", "In", "In", "In", "P", "P", "P", "P", "P", "P", "P", "Ga", "Ga", "Ga", "Ga", "Ga", "Ga", "Ga", "P", "P", "P", "P", "P", "P", "P", "In", "In", "In", "In", "In", "In", "In", "P", "P", "P", "P", "P", "P", "P", "Ga", "Ga", "Ga", "Ga", "Ga", "Ga", "Ga", "P", "P", "P", "P", "P", "P", "P", "In", "In", "In", "In", "In", "In", "In", "P", "P", "P", "P", "P", "P", "P", "Ga", "Ga", "Ga", "Ga", "Ga", "Ti", "Ti", "P", "P", "Ga", "Ti", "P", "Ti", "P", "P", "P", "P", "Ti", "Ti", "Ti", "Ti", "Ti", "Ti", "P", "Ti", "Ti", "Ti", "Ti", "Ti", "Ti", "Ga", "Ti", "Ga", "Ti", "Ga", "Ga", "Ga", "Ga", "Ti", "Ti", "Ti", "Ti", "Ti", "Ti", "Ti", "Ti", "Ti", "Ti", "Ti", "Ti", "Ti", "Ti", "Ti", "Ti", "Ti", "Ti", "Ga", "Ga", "Ga", "Ga", "Ga", "Ga", "Ti", "Ti", "Ti", "Ti", "Ti", "Ti", "Ti", "Ti", "Ti"], "cartesian_positions_angstrom": [[-12.686, 15.063, -16.313], [-10.084, 8.432, -16.301], [-8.061, 10.434, -16.288], [-3.435, 5.662, -16.062], [-14.659, 13.083, -16.193], [-1.338, 7.688, -16.034], [-1.096, 1.401, -15.178], [-10.474, 10.829, -15.282], [-3.914, 8.074, -15.203], [-1.28, 5.443, -14.674], [-7.92, 8.138, -14.734], [-6.17, 6.102, -14.764], [-8.74, 13.183, -14.507], [-10.639, 14.939, -14.511], [0.472, 3.667, -14.215], [-7.195, 11.512, -14.262], [2.396, 2.342, -14.181], [-5.622, 9.817, -14.173], [-4.322, 4.886, -13.926], [-12.228, 12.377, -14.044], [-2.88, 2.976, -14.017], [-1.99, 7.527, -12.955], [-0.93, 2.068, -12.787], [-9.894, 8.861, -12.754], [-7.555, 9.26, -12.712], [-0.325, 5.659, -12.588], [-3.701, 9.538, -12.654], [-11.782, 10.374, -12.573], [-9.492, 11.543, -12.583], [-14.813, 12.974, -12.661], [-12.676, 15.161, -12.005], [-10.101, 14.259, -11.899], [-3.93, 5.04, -11.419], [-12.224, 12.466, -11.285], [-0.2, 3.784, -11.197], [-7.774, 7.434, -11.189], [-3.982, 7.614, -11.148], [-9.96, 7.969, -10.323], [-10.093, 12.147, -10.218], [1.892, 3.866, -10.16], [-1.815, 7.982, -10.152], [-14.281, 12.138, -10.191], [-2.213, 3.978, -10.072], [-5.902, 7.942, -9.897], [-9.968, 9.997, -8.739], [-2.051, 1.909, -8.619], [-1.903, 5.971, -8.563], [-6.035, 10.097, -8.598], [-9.991, 14.095, -8.582], [-5.977, 5.901, -8.458], [1.96, 2.021, -8.473], [-11.958, 10.025, -7.083], [-8.036, 6.004, -7.012], [-8.038, 10.027, -7.052], [0.033, 5.984, -6.978], [-3.933, 5.995, -6.995], [-11.993, 14.011, -7.018], [-0.065, 1.995, -7.008], [-12.006, 12.006, -5.714], [-8.004, 8.004, -5.714], [-8.004, 12.006, -5.714], [-4.002, 4.002, -5.714], [-4.002, 8.004, -5.714], [0.0, 0.0, -5.714], [0.0, 4.002, -5.714], [-14.007, 12.006, -4.406], [-10.005, 8.004, -4.406], [-10.005, 12.006, -4.406], [-2.001, 8.004, -4.406], [-6.003, 8.004, -4.406], [2.001, 4.002, -4.406], [-2.001, 4.002, -4.406], [-10.005, 14.007, -2.857], [-6.003, 10.005, -2.857], [-10.005, 10.005, -2.857], [-2.001, 6.003, -2.857], [-6.003, 6.003, -2.857], [2.001, 2.001, -2.857], [-2.001, 2.001, -2.857], [-12.006, 10.005, -1.308], [-8.004, 6.003, -1.308], [-8.004, 10.005, -1.308], [0.0, 6.003, -1.308], [-4.002, 6.003, -1.308], [-12.006, 14.007, -1.308], [0.0, 2.001, -1.308], [-12.006, 12.006, 0.0], [-8.004, 8.004, 0.0], [-8.004, 12.006, 0.0], [-4.002, 4.002, 0.0], [-4.002, 8.004, 0.0], [0.0, 0.0, 0.0], [0.0, 4.002, 0.0], [-14.007, 12.006, 1.308], [-10.005, 8.004, 1.308], [-10.005, 12.006, 1.308], [-2.001, 8.004, 1.308], [-6.003, 8.004, 1.308], [2.001, 4.002, 1.308], [-2.001, 4.002, 1.308], [-10.005, 14.007, 2.857], [-6.003, 10.005, 2.857], [-10.005, 10.005, 2.857], [-2.001, 6.003, 2.857], [-6.003, 6.003, 2.857], [2.001, 2.001, 2.857], [-2.001, 2.001, 2.857], [-12.006, 10.005, 4.406], [-8.004, 6.003, 4.406], [-8.004, 10.005, 4.406], [0.0, 6.003, 4.406], [-4.002, 6.003, 4.406], [-12.006, 14.007, 4.406], [0.0, 2.001, 4.406], [-12.006, 12.006, 5.714], [-8.004, 8.004, 5.714], [-8.004, 12.006, 5.714], [-4.002, 4.002, 5.714], [-4.002, 8.004, 5.714], [0.0, 0.0, 5.714], [0.0, 4.002, 5.714], [-14.023, 12.002, 7.058], [-10.011, 8.087, 6.933], [-10.01, 12.056, 7.017], [-1.991, 7.995, 7.012], [-5.987, 7.977, 6.994], [1.982, 3.955, 7.132], [-1.988, 4.02, 7.033], [-5.892, 10.079, 8.38], [-10.0, 10.039, 8.517], [-5.887, 5.976, 8.569], [-1.934, 6.058, 8.639], [-10.091, 14.016, 8.64], [-2.005, 2.033, 8.648], [1.937, 1.901, 8.752], [-7.899, 9.998, 9.899], [-7.972, 6.006, 9.955], [-11.992, 9.933, 10.081], [-4.049, 6.046, 10.324], [-0.128, 1.428, 10.32], [-12.005, 13.677, 10.331], [0.029, 6.308, 10.377], [-2.32, 4.209, 10.722], [-7.397, 8.025, 11.123], [-7.82, 11.908, 11.219], [3.056, 3.573, 11.549], [-11.888, 11.581, 11.702], [-4.817, 4.153, 11.865], [-5.232, 9.762, 12.07], [-9.696, 8.171, 12.31], [-0.053, 2.493, 12.259], [-4.975, 7.075, 12.35], [-0.266, 4.905, 12.424], [-2.908, 9.086, 12.912], [-11.394, 13.93, 12.908], [-9.527, 12.023, 12.895], [-2.623, 4.835, 13.08], [-13.742, 11.918, 13.323], [-7.037, 9.172, 13.657], [1.856, 2.501, 13.894], [-0.176, 0.57, 13.953], [-7.271, 11.566, 14.103], [-9.374, 9.723, 14.185], [-2.498, 7.029, 14.264], [-4.638, 5.2, 14.348], [1.14, 4.983, 14.393], [-1.265, 3.196, 14.499], [-11.41, 11.774, 14.592], [-6.948, 6.856, 14.716], [-4.813, 8.743, 14.677], [-9.316, 13.712, 14.667], [-0.209, 6.666, 15.68], [-11.882, 14.263, 15.714], [-13.89, 12.28, 15.799], [-9.23, 7.468, 16.017], [-7.204, 9.469, 16.099], [-2.525, 4.962, 16.038], [0.308, 2.138, 16.37], [-9.108, 11.448, 16.387], [-2.436, 8.747, 16.469], [2.288, 4.225, 16.358], [-11.097, 9.414, 16.419], [-4.494, 6.781, 16.522], [-2.17, 2.696, 17.485], [-11.614, 12.011, 17.469], [-4.857, 9.295, 17.672], [-0.235, 4.602, 17.502], [-9.653, 13.945, 17.488], [-6.962, 7.223, 17.699], [-13.473, 13.977, 18.017], [-6.844, 11.236, 18.178], [-4.184, 4.549, 18.12], [-15.548, 11.889, 18.015], [-8.933, 9.182, 18.166], [-2.197, 6.539, 18.109], [-0.019, 2.414, 19.184], [-9.452, 11.78, 19.158], [-6.672, 5.022, 19.288], [2.026, 4.402, 19.244], [-11.402, 9.74, 19.242], [-4.654, 7.007, 19.402], [-1.91, 4.309, 19.787], [-11.326, 13.697, 19.777], [-8.641, 6.948, 19.953], [0.13, 6.308, 19.764], [-13.306, 11.691, 19.676], [-6.574, 8.948, 19.84], [-4.363, 4.726, 21.075], [-13.778, 14.148, 21.009], [-7.201, 11.429, 20.968], [-2.364, 6.719, 21.091], [-15.798, 12.14, 21.015], [-9.168, 9.431, 21.009]]}}, {"contact_face": "(0001)", "contact_strains_percent": [-0.4, -4.2], "area_angstrom2": 80.1, "formula": "Ga45In20P50Ti67", "electron_barrier_eV": 0.46, "hole_barrier_eV": 1.27, "interface_energy_J_per_m2": -0.28, "k_mesh": [6, 2, 1], "largest_force_eV_per_angstrom": 0.1, "relaxation_settled": true, "thickest_mixed_layer_angstrom": 2.9, "contact_atoms": 87, "contact_atoms_over_3.6_angstrom_from_the_semiconductors": 52, "structure_from_the_learned_potential": {"lattice_angstrom": [[4.002, 4.002, 0.0], [-12.006, 8.004, 0.0], [-4.564, 0.849, 43.094]], "species": ["Ga", "Ti", "Ti", "Ti", "Ti", "Ti", "Ti", "Ga", "Ga", "Ti", "Ti", "Ti", "Ga", "Ga", "Ga", "Ti", "Ti", "Ti", "Ga", "Ti", "Ti", "Ti", "Ti", "P", "P", "P", "Ti", "P", "Ti", "Ga", "P", "Ga", "Ti", "Ti", "Ga", "Ga", "P", "P", "P", "P", "P", "In", "In", "In", "In", "In", "P", "P", "P", "P", "P", "Ga", "Ga", "Ga", "Ga", "Ga", "P", "P", "P", "P", "P", "In", "In", "In", "In", "In", "P", "P", "P", "P", "P", "Ga", "Ga", "Ga", "Ga", "Ga", "P", "P", "P", "P", "P", "In", "In", "In", "In", "In", "P", "P", "P", "P", "P", "Ga", "Ga", "Ga", "Ga", "Ga", "P", "P", "P", "P", "P", "In", "In", "In", "In", "In", "P", "P", "P", "P", "P", "Ga", "Ga", "Ga", "Ti", "Ga", "Ti", "Ga", "Ti", "P", "P", "P", "Ti", "Ti", "Ti", "Ga", "Ti", "Ti", "P", "Ti", "Ti", "Ti", "P", "Ga", "Ti", "Ti", "Ti", "Ti", "Ti", "Ga", "Ga", "Ti", "Ga", "Ti", "Ti", "Ti", "Ti", "Ti", "Ti", "Ga", "Ga", "Ga", "Ti", "Ti", "Ti", "Ti", "Ti", "Ti", "Ga", "Ga", "Ga", "Ti", "Ti", "Ti", "Ti", "Ti", "Ti", "Ti", "Ti", "Ti", "Ti", "Ti", "Ti", "Ga", "Ga", "Ga", "Ti", "Ti", "Ti", "Ti", "Ti", "Ti"], "cartesian_positions_angstrom": [[-7.374, 9.37, -17.018], [-3.371, 3.369, -16.999], [-1.409, 5.345, -16.992], [1.985, 2.088, -17.009], [3.914, 3.991, -16.943], [-9.405, 7.454, -16.932], [-4.054, 6.042, -16.872], [-2.063, 8.045, -16.851], [-0.692, 2.685, -16.881], [-4.72, 8.74, -16.832], [-6.757, 6.757, -16.829], [1.306, 4.682, -16.854], [-2.881, 4.847, -14.875], [-8.203, 6.309, -14.743], [-6.793, 10.974, -14.693], [-0.909, 6.859, -14.665], [0.614, 1.56, -14.692], [-8.669, 8.926, -14.605], [2.466, 3.555, -14.611], [-2.122, 2.215, -14.475], [-0.217, 4.218, -14.432], [-5.6, 5.488, -14.352], [-3.592, 7.497, -14.283], [-0.449, 2.446, -12.658], [-7.484, 9.772, -12.616], [0.201, 6.054, -12.587], [-6.357, 7.618, -12.634], [-7.708, 5.478, -12.54], [-2.629, 4.25, -12.422], [-9.223, 7.467, -12.402], [-4.291, 6.067, -12.289], [-5.516, 3.77, -12.258], [-0.011, 0.097, -12.166], [1.976, 2.163, -12.13], [0.089, 4.225, -11.107], [-4.237, 7.88, -10.745], [-10.284, 8.118, -10.347], [2.258, 3.987, -10.301], [-6.424, 8.048, -10.091], [-1.983, 4.035, -10.04], [-2.08, 7.952, -9.981], [-6.052, 10.128, -8.668], [2.062, 2.025, -8.625], [-1.926, 1.967, -8.599], [-6.04, 6.074, -8.541], [-1.98, 5.958, -8.442], [-8.069, 6.007, -7.046], [0.076, 5.991, -7.016], [-4.032, 6.001, -6.999], [-7.995, 10.025, -7.034], [0.055, 1.996, -7.05], [-8.004, 8.004, -5.714], [-4.002, 4.002, -5.714], [-4.002, 8.004, -5.714], [0.0, 0.0, -5.714], [0.0, 4.002, -5.714], [-10.005, 8.004, -4.406], [-2.001, 8.004, -4.406], [-6.003, 8.004, -4.406], [2.001, 4.002, -4.406], [-2.001, 4.002, -4.406], [-6.003, 10.005, -2.857], [-2.001, 6.003, -2.857], [-6.003, 6.003, -2.857], [2.001, 2.001, -2.857], [-2.001, 2.001, -2.857], [-8.004, 6.003, -1.308], [0.0, 6.003, -1.308], [-4.002, 6.003, -1.308], [-8.004, 10.005, -1.308], [0.0, 2.001, -1.308], [-8.004, 8.004, 0.0], [-4.002, 4.002, 0.0], [-4.002, 8.004, 0.0], [0.0, 0.0, 0.0], [0.0, 4.002, 0.0], [-10.005, 8.004, 1.308], [-2.001, 8.004, 1.308], [-6.003, 8.004, 1.308], [2.001, 4.002, 1.308], [-2.001, 4.002, 1.308], [-6.003, 10.005, 2.857], [-2.001, 6.003, 2.857], [-6.003, 6.003, 2.857], [2.001, 2.001, 2.857], [-2.001, 2.001, 2.857], [-8.004, 6.003, 4.406], [0.0, 6.003, 4.406], [-4.002, 6.003, 4.406], [-8.004, 10.005, 4.406], [0.0, 2.001, 4.406], [-8.004, 8.004, 5.714], [-4.002, 4.002, 5.714], [-4.002, 8.004, 5.714], [0.0, 0.0, 5.714], [0.0, 4.002, 5.714], [-10.017, 7.995, 6.999], [-1.988, 8.007, 7.038], [-5.987, 7.999, 7.058], [1.997, 4.003, 7.015], [-2.011, 3.99, 7.044], [1.923, 1.985, 8.507], [-6.02, 10.038, 8.572], [-2.035, 6.01, 8.572], [-2.002, 1.981, 8.584], [-5.898, 5.985, 8.612], [-7.962, 6.056, 10.038], [-8.117, 10.277, 10.123], [-0.038, 5.786, 10.122], [-0.008, 1.996, 10.218], [-3.92, 5.746, 10.3], [-7.926, 8.161, 11.058], [-3.658, 3.636, 11.536], [0.351, 4.004, 11.655], [1.966, 1.985, 11.765], [3.426, 4.262, 11.92], [-1.8, 5.453, 12.265], [-4.286, 6.86, 12.359], [-7.927, 5.602, 12.446], [-1.922, 7.928, 12.445], [-9.814, 7.725, 12.536], [-6.164, 8.546, 12.558], [0.073, 6.385, 14.168], [0.136, 3.636, 14.241], [-8.094, 8.287, 14.297], [-9.001, 10.874, 14.293], [0.911, 1.002, 14.301], [-4.645, 5.018, 14.366], [-1.635, 1.494, 14.356], [-6.145, 10.268, 14.44], [-2.741, 7.15, 14.567], [-5.406, 7.622, 14.659], [-2.067, 4.796, 14.684], [-7.462, 5.726, 14.893], [-2.488, 3.019, 16.503], [2.004, 4.316, 16.528], [-9.335, 9.584, 16.69], [-0.612, 4.956, 16.736], [-7.392, 11.52, 16.736], [-5.196, 3.6, 16.781], [-6.66, 8.859, 16.805], [-3.28, 5.623, 16.811], [0.108, 2.257, 16.773], [-8.692, 6.911, 16.891], [-6.0, 6.182, 16.954], [-3.966, 8.269, 17.005], [-1.42, 1.77, 19.004], [-8.118, 8.456, 19.16], [-2.698, 7.118, 19.164], [-2.106, 4.445, 19.079], [-8.839, 11.11, 19.07], [-7.503, 5.784, 19.229], [0.538, 3.694, 19.085], [-6.192, 10.369, 19.161], [-4.794, 5.063, 19.174], [-10.803, 9.059, 19.107], [-5.485, 7.763, 19.226], [-0.067, 6.435, 19.072], [0.079, 2.22, 21.434], [-6.618, 8.895, 21.52], [-5.242, 3.556, 21.479], [-2.573, 2.954, 21.421], [-9.275, 9.634, 21.478], [-3.929, 8.277, 21.517], [-3.26, 5.575, 21.481], [2.059, 4.249, 21.426], [-8.644, 6.916, 21.524], [-0.639, 4.889, 21.449], [-11.347, 7.557, 21.484], [-6.004, 6.216, 21.52], [-1.412, 1.775, 23.758], [-8.103, 8.443, 23.874], [-2.738, 7.099, 23.833], [-2.133, 4.439, 23.796], [-8.821, 11.111, 23.855], [-7.496, 5.771, 23.829], [0.523, 3.709, 23.803], [-6.17, 10.375, 23.871], [-4.804, 5.033, 23.84], [-10.784, 9.072, 23.854], [-5.486, 7.766, 23.828], [-0.116, 6.414, 23.791]]}, "structure_relaxed_in_r2scan": {"lattice_angstrom": [[4.002, 4.002, 0.0], [-12.006, 8.004, 0.0], [-4.578, 0.853, 43.076]], "species": ["Ga", "Ti", "Ti", "Ti", "Ti", "Ti", "Ti", "Ga", "Ga", "Ti", "Ti", "Ti", "Ga", "Ga", "Ga", "Ti", "Ti", "Ti", "Ga", "Ti", "Ti", "Ti", "Ti", "P", "P", "P", "Ti", "P", "Ti", "Ga", "P", "Ga", "Ti", "Ti", "Ga", "Ga", "P", "P", "P", "P", "P", "In", "In", "In", "In", "In", "P", "P", "P", "P", "P", "Ga", "Ga", "Ga", "Ga", "Ga", "P", "P", "P", "P", "P", "In", "In", "In", "In", "In", "P", "P", "P", "P", "P", "Ga", "Ga", "Ga", "Ga", "Ga", "P", "P", "P", "P", "P", "In", "In", "In", "In", "In", "P", "P", "P", "P", "P", "Ga", "Ga", "Ga", "Ga", "Ga", "P", "P", "P", "P", "P", "In", "In", "In", "In", "In", "P", "P", "P", "P", "P", "Ga", "Ga", "Ga", "Ti", "Ga", "Ti", "Ga", "Ti", "P", "P", "P", "Ti", "Ti", "Ti", "Ga", "Ti", "Ti", "P", "Ti", "Ti", "Ti", "P", "Ga", "Ti", "Ti", "Ti", "Ti", "Ti", "Ga", "Ga", "Ti", "Ga", "Ti", "Ti", "Ti", "Ti", "Ti", "Ti", "Ga", "Ga", "Ga", "Ti", "Ti", "Ti", "Ti", "Ti", "Ti", "Ga", "Ga", "Ga", "Ti", "Ti", "Ti", "Ti", "Ti", "Ti", "Ti", "Ti", "Ti", "Ti", "Ti", "Ti", "Ga", "Ga", "Ga", "Ti", "Ti", "Ti", "Ti", "Ti", "Ti"], "cartesian_positions_angstrom": [[-7.355, 9.353, -17.027], [-3.364, 3.352, -16.98], [-1.399, 5.314, -16.958], [1.994, 2.057, -16.997], [3.875, 3.964, -16.915], [-9.408, 7.47, -16.925], [-4.033, 6.039, -16.926], [-2.051, 8.031, -16.877], [-0.687, 2.652, -16.891], [-4.694, 8.724, -16.852], [-6.742, 6.722, -16.858], [1.288, 4.656, -16.844], [-2.901, 4.85, -14.862], [-8.171, 6.358, -14.752], [-6.759, 10.956, -14.692], [-0.92, 6.862, -14.673], [0.659, 1.534, -14.688], [-8.599, 8.968, -14.609], [2.456, 3.551, -14.57], [-2.109, 2.188, -14.479], [-0.211, 4.197, -14.421], [-5.615, 5.504, -14.372], [-3.617, 7.53, -14.346], [-0.45, 2.447, -12.669], [-7.442, 9.784, -12.578], [0.176, 6.051, -12.584], [-6.353, 7.6, -12.613], [-7.726, 5.475, -12.574], [-2.664, 4.218, -12.416], [-9.26, 7.48, -12.411], [-4.273, 6.097, -12.302], [-5.551, 3.777, -12.269], [-0.078, 0.11, -12.142], [1.967, 2.143, -12.161], [0.073, 4.227, -11.105], [-4.247, 7.889, -10.724], [-10.303, 8.131, -10.327], [2.24, 3.983, -10.274], [-6.438, 8.056, -10.07], [-1.995, 4.037, -10.034], [-2.087, 7.966, -9.97], [-6.052, 10.146, -8.674], [2.054, 2.027, -8.625], [-1.935, 1.96, -8.613], [-6.028, 6.079, -8.541], [-1.978, 5.967, -8.45], [-8.062, 6.008, -7.039], [0.072, 5.992, -7.008], [-4.024, 6.002, -6.987], [-7.992, 10.022, -7.024], [0.043, 1.998, -7.039], [-8.004, 8.004, -5.714], [-4.002, 4.002, -5.714], [-4.002, 8.004, -5.714], [0.0, 0.0, -5.714], [0.0, 4.002, -5.714], [-10.005, 8.004, -4.406], [-2.001, 8.004, -4.406], [-6.003, 8.004, -4.406], [2.001, 4.002, -4.406], [-2.001, 4.002, -4.406], [-6.003, 10.005, -2.857], [-2.001, 6.003, -2.857], [-6.003, 6.003, -2.857], [2.001, 2.001, -2.857], [-2.001, 2.001, -2.857], [-8.004, 6.003, -1.308], [0.0, 6.003, -1.308], [-4.002, 6.003, -1.308], [-8.004, 10.005, -1.308], [0.0, 2.001, -1.308], [-8.004, 8.004, 0.0], [-4.002, 4.002, 0.0], [-4.002, 8.004, 0.0], [0.0, 0.0, 0.0], [0.0, 4.002, 0.0], [-10.005, 8.004, 1.308], [-2.001, 8.004, 1.308], [-6.003, 8.004, 1.308], [2.001, 4.002, 1.308], [-2.001, 4.002, 1.308], [-6.003, 10.005, 2.857], [-2.001, 6.003, 2.857], [-6.003, 6.003, 2.857], [2.001, 2.001, 2.857], [-2.001, 2.001, 2.857], [-8.004, 6.003, 4.406], [0.0, 6.003, 4.406], [-4.002, 6.003, 4.406], [-8.004, 10.005, 4.406], [0.0, 2.001, 4.406], [-8.004, 8.004, 5.714], [-4.002, 4.002, 5.714], [-4.002, 8.004, 5.714], [0.0, 0.0, 5.714], [0.0, 4.002, 5.714], [-10.015, 7.992, 7.002], [-1.993, 7.999, 7.024], [-5.994, 8.02, 7.042], [2.0, 4.009, 7.01], [-2.006, 4.008, 7.029], [1.928, 1.988, 8.522], [-6.022, 10.038, 8.612], [-2.012, 6.014, 8.605], [-1.962, 1.999, 8.577], [-5.914, 5.994, 8.582], [-7.944, 6.077, 10.044], [-8.121, 10.318, 10.125], [0.03, 5.816, 10.104], [-0.005, 2.039, 10.226], [-3.964, 5.763, 10.233], [-7.945, 8.188, 11.068], [-3.72, 3.693, 11.497], [0.465, 4.108, 11.684], [1.973, 2.008, 11.784], [3.378, 4.334, 11.921], [-1.804, 5.4, 12.293], [-4.344, 6.81, 12.338], [-7.918, 5.57, 12.446], [-1.959, 7.916, 12.41], [-9.82, 7.748, 12.553], [-6.171, 8.591, 12.565], [0.057, 6.407, 14.144], [0.164, 3.666, 14.238], [-8.08, 8.274, 14.314], [-9.002, 10.861, 14.318], [0.845, 1.004, 14.295], [-4.683, 5.023, 14.4], [-1.664, 1.489, 14.349], [-6.146, 10.272, 14.48], [-2.709, 7.127, 14.567], [-5.404, 7.62, 14.669], [-2.098, 4.731, 14.664], [-7.45, 5.699, 14.886], [-2.477, 2.983, 16.513], [2.076, 4.308, 16.55], [-9.308, 9.576, 16.674], [-0.632, 4.942, 16.727], [-7.34, 11.508, 16.74], [-5.191, 3.579, 16.796], [-6.65, 8.842, 16.828], [-3.287, 5.597, 16.837], [0.134, 2.248, 16.764], [-8.665, 6.874, 16.919], [-5.986, 6.158, 16.946], [-3.962, 8.245, 16.99], [-1.416, 1.789, 18.985], [-8.13, 8.449, 19.153], [-2.696, 7.112, 19.16], [-2.116, 4.445, 19.085], [-8.845, 11.115, 19.068], [-7.51, 5.771, 19.227], [0.527, 3.71, 19.075], [-6.206, 10.355, 19.168], [-4.794, 5.061, 19.172], [-10.819, 9.068, 19.092], [-5.501, 7.75, 19.237], [-0.073, 6.441, 19.097], [0.084, 2.216, 21.425], [-6.623, 8.882, 21.51], [-5.248, 3.545, 21.485], [-2.57, 2.951, 21.41], [-9.272, 9.639, 21.464], [-3.933, 8.266, 21.509], [-3.266, 5.568, 21.484], [2.064, 4.248, 21.409], [-8.638, 6.897, 21.517], [-0.652, 4.885, 21.451], [-11.341, 7.548, 21.484], [-6.011, 6.199, 21.52], [-1.402, 1.778, 23.742], [-8.112, 8.457, 23.846], [-2.747, 7.079, 23.832], [-2.148, 4.433, 23.79], [-8.829, 11.117, 23.841], [-7.505, 5.76, 23.817], [0.518, 3.718, 23.811], [-6.187, 10.362, 23.854], [-4.806, 5.014, 23.842], [-10.783, 9.069, 23.848], [-5.5, 7.75, 23.819], [-0.123, 6.393, 23.78]]}}], "notes_on_the_results": {"notes": ["the chemical potentials given are in the middle of the range that the two crystals allow; the search could add or remove atoms at those, as if from a reservoir, and the interface energy includes what that gained; had the two crystals been their only source, with pure elements left over, the same cells would give about 0.2 J/m², or less if those elements reacted in turn", "in all of its cells the two crystals have mixed, so the interface isn't abrupt: the barrier there is that of the mixed layer found, and not of the contact's own crystal and face, and the interface energy includes the heat of that reaction, as far as this thin cell and short search let it go"]}, "run_times": ["structure search with the learned potential PET-MAD, 2 runs (182 to 213 atoms): 1,070 to 1,102 s each on 16 vCPUs (AMD EPYC).", "r²SCAN relaxation in our DFT code (213 atoms): 257 s on 60 vCPUs (AMD EPYC).", "r²SCAN single point in our DFT code (213 atoms): 765 s on 60 vCPUs (AMD EPYC).", "r²SCAN relaxation in our DFT code (182 atoms): 169 s on 16 vCPUs (AMD EPYC).", "r²SCAN single point in our DFT code (182 atoms): 372 s on 60 vCPUs (AMD EPYC)."]}